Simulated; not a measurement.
{"material": "amorphous SiO₂/largely crystalline HfO₂ with an oxide layer of 75% Y and 25% W", "family": "dipole layers between amorphous silica and largely crystalline hafnia", "design": {"dopant": "Y", "codopant": "W", "share": 25}, "added_cations_1e14_per_cm2": {"W": 1.81, "Y": 5.44}, "method": "Learned potentials made this structure. NEP89 quenched the two films, and PET-MAD relaxed them, and then, with every mass set to 25 u, melted the middle of the stack at 5000 K, held it at 3200 K for 4.5 ps, cooled it to 1400 K in 9 ps and then to 100 K, and relaxed it. r²SCAN at 500 eV (PAW, Γ point, dipole correction) then relaxed it for up to 12 steps, towards 0.12 eV/Å. Atoms tagged 0 stayed where the potentials put them, and those tagged 2 moved as one body. The undoped stacks' and crystalline oxides' values were calculated beforehand in the DFT code, with the same PAW files. A threshold shift is the vacuum step of a blank, which is the same stack with a layer of HfO₂, less this stack's.", "check_against_measurements": "This method missed its check: for six elements, differences between mean shifts were 0.32 V off, where 0.25 was allowed and predicting no change gives 0.44. That supports a large change's direction, and not its size. The other quantities are unchecked. No measured shift was compared for W. Measured with Y alone, in other stacks: −0.14 V for 0.1 nm of its oxide, and −0.22 V for 0.7 nm (Zheng et al., IEEE Transactions on Electron Devices, 2022).", "limits": "There is no silicon channel, gate metal or fixed charge, and the layer was put at the interface by hand. The potentials have no explicit long-range electrostatics. PET-MAD's energies favour large dipoles more than r²SCAN's do, so it probably exaggerates differences between layers. The slab's free faces can set its gap. The melt's height is fixed by an assumed volume for each oxide, which the added thickness mostly repeats.", "note": "This is one small glass. Its step scatters from glass to glass by 0.6 to 1.2 V, depending on the layer, so only the mean of many is a prediction. A state's shares are as the DFT code divides it among the atoms, and another division would give other shares.", "zero_of_the_shifts": "The blank only adds HfO₂ to HfO₂, which should shift nothing, yet its vacuum step lies 0.26 ± 0.05 V from that of the stack with no layer, for an unknown cause. So the zero of these shifts is unsure by about that much, and those from the blank were mostly more negative than the measured ones.", "threshold_shift_of_all_cells_V": {"mean": -0.401, "standard_error": 0.072, "cells": 128, "mean_from_the_stack_with_no_layer": -0.137}, "r2SCAN": {"vacuum_step_hafnia_less_silica_eV": -1.129, "slab_gap_eV": 3.163, "highest_filled_state_shares": {"O": 0.95, "Si": 0.03, "Hf": 0.0, "W": 0.0, "Y": 0.02}, "lowest_empty_state_shares": {"O": 0.4, "Si": 0.0, "Hf": 0.03, "W": 0.54, "Y": 0.02}, "threshold_shift_V": 0.333, "largest_force_left_eV_per_angstrom": 0.087, "dopants": {"W": {"effective_coordination_number": 3.98, "oxygen_bond_angstrom": 1.792, "share_of_its_oxygens_on_Si": 0.0, "share_of_its_oxygens_on_Hf": 0.38}, "Y": {"effective_coordination_number": 5.55, "oxygen_bond_angstrom": 2.274, "share_of_its_oxygens_on_Si": 0.1, "share_of_its_oxygens_on_Hf": 0.72}}, "Si_O_Si_bridges": 46, "oxygens_on_one_Si": 4, "O_O_bonds": 0}, "structure_from_the_learned_potentials": {"cell_angstrom": [10.5, 10.5, 30.0], "elements": "O Si O O Si O O O Si O O O Si Si O O Si O O Si Si Si O O O O O O O Si Si O O Si O Si Si O Si O O O O O O O Si O O Si O Si O Si O Si O O O Si O O O Si O O Si Si O O O O O O Hf O O Hf O Hf O Hf O O Hf O O O O O O Hf O O Hf Hf O O Hf O Hf O O O O O O Hf Hf Hf O Hf O Hf Hf O Hf O O O O Hf O O O Hf Hf O O Hf O O O Hf O O Hf O O O Hf O O O O O W Y O O W Y O Y O Y O O O Y O O Y O O O O", "tags": "11101001111001111000000001101101110011010000100011111010011010010000101122212222121121212211212111112211211111222112112211221221122212111222122111111111111111111111111", "positions_angstrom": [[1.595, 9.701, 11.181], [9.49, 9.388, 12.463], [5.948, 6.151, 9.376], [5.727, 4.44, 7.564], [4.164, 8.306, 11.842], [9.86, 3.636, 6.164], [4.069, 10.345, 7.903], [7.521, 7.758, 10.62], [1.839, 2.734, 13.443], [6.852, 3.843, 9.912], [5.564, 7.866, 12.532], [3.89, 1.062, 5.561], [5.192, 7.603, 6.349], [6.141, 1.062, 11.294], [1.034, 4.579, 10.1], [3.212, 5.789, 9.42], [1.598, 5.967, 9.498], [2.062, 2.992, 5.913], [9.553, 6.292, 6.322], [6.739, 4.906, 8.722], [4.602, 10.347, 6.358], [10.162, 10.208, 6.79], [0.714, 2.523, 8.101], [4.682, 3.587, 5.476], [3.867, 2.398, 7.819], [8.105, 8.643, 13.033], [2.392, 1.343, 12.72], [0.279, 1.008, 5.993], [8.825, 2.199, 9.136], [8.489, 8.645, 9.646], [3.622, 2.554, 6.2], [1.137, 7.168, 10.483], [5.258, 1.546, 12.523], [6.922, 8.529, 11.921], [6.201, 0.14, 6.525], [4.479, 6.776, 9.192], [1.409, 8.161, 11.715], [0.462, 1.968, 10.566], [4.22, 1.172, 8.845], [3.074, 1.048, 10.044], [7.399, 4.626, 5.588], [4.439, 8.884, 5.651], [8.222, 4.952, 8.036], [5.248, 6.187, 5.554], [5.563, 1.289, 9.746], [1.017, 6.368, 8.03], [5.783, 4.693, 5.972], [9.318, 7.638, 8.658], [0.157, 8.237, 12.729], [0.268, 3.541, 11.06], [3.925, 9.903, 12.081], [2.722, 0.339, 11.452], [1.222, 2.353, 14.884], [8.778, 4.847, 6.489], [6.524, 9.993, 11.403], [7.301, 9.563, 7.028], [8.658, 9.953, 6.249], [0.78, 3.558, 12.57], [2.798, 7.63, 12.419], [10.303, 7.266, 7.414], [7.558, 1.844, 11.398], [10.142, 0.188, 8.344], [4.367, 7.405, 7.719], [8.095, 2.943, 10.378], [7.586, 9.566, 8.631], [0.325, 8.695, 6.76], [10.347, 1.604, 9.112], [0.586, 2.57, 6.485], [9.196, 3.899, 11.093], [6.732, 8.081, 6.626], [9.33, 9.492, 10.795], [4.296, 7.99, 10.262], [8.702, 9.352, 22.509], [5.202, 6.629, 22.708], [1.703, 8.103, 24.094], [2.212, 10.01, 18.447], [3.444, 1.707, 24.518], [10.449, 0.266, 22.988], [5.195, 4.099, 22.512], [10.449, 5.515, 22.995], [8.418, 3.062, 14.48], [5.204, 8.102, 24.099], [3.457, 5.067, 20.758], [0.122, 10.236, 20.778], [6.95, 0.265, 22.995], [1.347, 7.641, 19.441], [6.948, 1.704, 24.523], [8.481, 9.839, 16.034], [10.452, 9.398, 24.461], [1.7, 6.628, 22.706], [7.209, 3.955, 18.809], [8.658, 2.456, 18.513], [1.699, 1.379, 22.702], [3.647, 7.992, 20.389], [8.696, 2.851, 24.099], [1.838, 9.309, 20.436], [3.437, 0.133, 20.755], [3.61, 1.748, 16.927], [4.802, 8.117, 16.174], [8.339, 0.437, 18.686], [1.697, 2.85, 24.096], [6.955, 9.398, 24.471], [5.104, 5.633, 18.786], [6.268, 4.871, 13.375], [3.452, 6.959, 24.518], [6.865, 5.534, 20.831], [2.098, 2.441, 19.122], [5.366, 4.296, 20.386], [10.406, 6.353, 18.975], [4.433, 4.724, 14.638], [10.449, 1.704, 24.519], [3.45, 5.515, 22.993], [8.701, 6.629, 22.707], [3.645, 1.177, 18.82], [1.176, 3.754, 20.382], [8.699, 1.382, 22.706], [6.945, 10.405, 17.17], [0.098, 5.435, 20.77], [3.454, 9.401, 24.47], [10.453, 6.956, 24.522], [5.212, 10.284, 18.542], [7.218, 6.356, 18.929], [5.207, 9.349, 22.513], [5.2, 1.378, 22.709], [5.516, 10.001, 15.646], [8.703, 8.102, 24.096], [6.949, 5.514, 22.996], [9.998, 2.902, 19.94], [1.572, 5.027, 18.646], [3.449, 0.265, 22.992], [6.94, 4.147, 24.473], [1.706, 9.35, 22.509], [9.994, 2.634, 17.089], [5.196, 2.853, 24.098], [6.801, 0.042, 20.954], [3.559, 4.463, 16.413], [5.271, 9.357, 20.39], [8.691, 4.101, 22.515], [6.954, 6.955, 24.524], [1.697, 4.1, 22.512], [3.212, 6.463, 19.162], [10.442, 4.147, 24.469], [3.445, 4.15, 24.47], [4.906, 2.629, 19.38], [8.676, 5.972, 14.512], [6.659, 4.984, 16.122], [1.717, 9.115, 16.868], [8.586, 9.464, 20.297], [8.874, 6.053, 17.646], [6.686, 7.838, 17.049], [7.533, 4.602, 14.589], [8.707, 7.62, 16.006], [3.343, 7.664, 17.522], [4.506, 1.144, 14.444], [0.713, 10.41, 16.281], [5.519, 3.39, 17.253], [3.122, 3.688, 13.613], [0.437, 7.795, 16.893], [7.108, 1.837, 16.952], [1.798, 3.174, 16.966], [2.929, 9.186, 15.547], [6.552, 8.085, 19.736], [9.616, 1.255, 15.187], [4.606, 6.728, 14.904], [5.405, 2.978, 15.06], [8.924, 7.392, 19.747], [9.764, 0.214, 13.284]]}, "structure_after_r2SCAN": {"cell_angstrom": [10.5, 10.5, 30.0], "elements": "O Si O O Si O O O Si O O O Si Si O O Si O O Si Si Si O O O O O O O Si Si O O Si O Si Si O Si O O O O O O O Si O O Si O Si O Si O Si O O O Si O O O Si O O Si Si O O O O O O Hf O O Hf O Hf O Hf O O Hf O O O O O O Hf O O Hf Hf O O Hf O Hf O O O O O O Hf Hf Hf O Hf O Hf Hf O Hf O O O O Hf O O O Hf Hf O O Hf O O O Hf O O Hf O O O Hf O O O O O W Y O O W Y O Y O Y O O O Y O O Y O O O O", "tags": "11101001111001111000000001101101110011010000100011111010011010010000101122212222121121212211212111112211211111222112112211221221122212111222122111111111111111111111111", "positions_angstrom": [[1.674, 9.62, 11.148], [9.559, 9.382, 12.39], [5.951, 6.155, 9.367], [5.727, 4.44, 7.564], [4.195, 8.26, 11.858], [9.86, 3.636, 6.164], [4.069, 10.345, 7.903], [7.534, 7.754, 10.603], [2.07, 2.775, 13.29], [6.881, 3.865, 9.927], [5.619, 7.883, 12.534], [3.89, 1.062, 5.561], [5.192, 7.603, 6.349], [6.15, 1.071, 11.206], [1.011, 4.538, 10.005], [3.219, 5.78, 9.415], [1.602, 5.94, 9.482], [2.062, 2.992, 5.913], [9.553, 6.292, 6.322], [6.739, 4.906, 8.722], [4.602, 10.347, 6.358], [10.162, 10.208, 6.79], [0.714, 2.523, 8.101], [4.682, 3.587, 5.476], [3.867, 2.398, 7.819], [8.164, 8.678, 12.98], [2.425, 1.329, 12.609], [0.279, 1.008, 5.993], [8.84, 2.231, 9.139], [8.494, 8.639, 9.626], [3.622, 2.554, 6.2], [1.137, 7.1, 10.507], [5.17, 1.537, 12.347], [6.959, 8.551, 11.892], [6.201, 0.14, 6.525], [4.479, 6.776, 9.192], [1.456, 8.1, 11.714], [0.473, 1.95, 10.56], [4.22, 1.172, 8.845], [3.107, 0.999, 10.031], [7.399, 4.626, 5.588], [4.439, 8.884, 5.651], [8.222, 4.952, 8.036], [5.248, 6.187, 5.554], [5.613, 1.288, 9.653], [1.017, 6.368, 8.03], [5.783, 4.693, 5.972], [9.318, 7.638, 8.658], [0.198, 8.211, 12.726], [0.313, 3.526, 11.042], [3.95, 9.849, 12.138], [2.778, 0.282, 11.433], [1.522, 2.371, 14.742], [8.778, 4.847, 6.489], [6.538, 10.0, 11.364], [7.301, 9.563, 7.028], [8.658, 9.953, 6.249], [0.961, 3.62, 12.49], [2.838, 7.561, 12.427], [10.303, 7.266, 7.414], [7.571, 1.832, 11.377], [10.142, 0.188, 8.344], [4.367, 7.405, 7.719], [8.116, 2.959, 10.395], [7.586, 9.566, 8.631], [0.325, 8.695, 6.76], [10.347, 1.604, 9.112], [0.586, 2.57, 6.485], [9.232, 3.87, 11.16], [6.732, 8.081, 6.626], [9.381, 9.464, 10.739], [4.314, 7.98, 10.273], [9.203, 8.969, 22.144], [5.704, 6.246, 22.344], [2.204, 7.72, 23.729], [2.688, 9.706, 18.091], [3.945, 1.324, 24.153], [10.95, -0.116, 22.623], [5.697, 3.717, 22.147], [10.95, 5.133, 22.63], [8.952, 2.93, 14.168], [5.706, 7.719, 23.734], [3.945, 4.725, 20.38], [0.621, 9.847, 20.419], [7.451, -0.118, 22.63], [1.824, 7.306, 19.026], [7.449, 1.322, 24.158], [9.076, 9.558, 15.792], [10.954, 9.015, 24.096], [2.201, 6.246, 22.342], [7.8, 3.684, 18.446], [9.196, 2.124, 18.323], [2.2, 0.996, 22.337], [4.138, 7.631, 19.99], [9.198, 2.469, 23.734], [2.34, 8.949, 20.059], [3.947, -0.229, 20.382], [4.061, 1.352, 16.567], [5.365, 7.842, 15.837], [8.838, 0.112, 18.41], [2.198, 2.468, 23.731], [7.457, 9.016, 24.107], [5.626, 5.302, 18.419], [6.67, 4.544, 13.03], [3.953, 6.576, 24.153], [7.347, 5.185, 20.47], [2.69, 2.13, 18.838], [5.853, 3.975, 20.02], [10.913, 5.986, 18.656], [4.895, 4.403, 14.351], [10.95, 1.321, 24.154], [3.951, 5.133, 22.628], [9.202, 6.246, 22.342], [4.183, 0.837, 18.473], [1.736, 3.415, 20.076], [9.2, 0.999, 22.341], [7.5, 10.102, 16.852], [0.612, 5.069, 20.427], [3.956, 9.018, 24.105], [10.955, 6.573, 24.158], [5.731, 9.942, 18.181], [7.751, 6.021, 18.536], [5.709, 8.966, 22.148], [5.701, 0.995, 22.344], [6.106, 9.741, 15.325], [9.204, 7.72, 23.731], [7.45, 5.131, 22.632], [10.566, 2.507, 19.729], [2.086, 4.699, 18.297], [3.95, -0.118, 22.627], [7.441, 3.764, 24.108], [2.207, 8.967, 22.144], [10.533, 2.356, 16.955], [5.698, 2.47, 23.733], [7.301, -0.331, 20.593], [4.129, 4.161, 16.195], [5.777, 8.992, 20.024], [9.192, 3.718, 22.15], [7.455, 6.572, 24.159], [2.198, 3.717, 22.148], [3.73, 6.131, 18.731], [10.943, 3.764, 24.104], [3.946, 3.767, 24.105], [5.485, 2.291, 18.974], [9.106, 5.859, 14.035], [7.197, 4.688, 15.736], [2.272, 8.93, 16.434], [9.084, 9.067, 19.954], [9.439, 5.826, 17.24], [7.24, 7.561, 16.697], [8.034, 4.435, 14.169], [9.283, 7.393, 15.607], [3.888, 7.402, 17.147], [4.791, 0.749, 14.327], [1.304, 10.249, 15.85], [6.116, 3.074, 16.892], [3.358, 3.726, 13.38], [1.044, 7.605, 16.356], [7.762, 1.527, 16.566], [2.338, 2.933, 16.721], [3.572, 9.02, 15.171], [7.06, 7.734, 19.359], [9.995, 1.131, 15.068], [5.147, 6.385, 14.659], [5.762, 2.618, 14.778], [9.414, 6.972, 19.453], [9.912, 0.226, 13.119]]}, "run_times": ["melt and quench of 2 cells with the learned potential PET-MAD, 64 runs (167 atoms): 2,083 to 6,681 s each on 4 vCPUs (AMD EPYC, Intel Xeon).", "r²SCAN relaxation, 128 runs (167 atoms): 107 to 625 s each on 16 vCPUs (AMD EPYC, Intel Xeon).", "HSE06 single point, 4 runs (167 atoms): 434 to 575 s each on 16 vCPUs (AMD EPYC)."]}